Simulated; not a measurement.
{"formula": "InNbO4", "space_group": "P2/c", "property": "point defect", "of": {"defect": "interstitial O"}, "method": {"name": "HSE06 supercell at one k-point, with the atoms relaxed from where r²SCAN left them after a search in PBEsol, and corrected for its size, with r²SCAN's changes of energy in a larger supercell of 240 atoms", "program": "VASP 6.6.1, with our DFT code for the band gap and the permittivities, and pydefect 0.10.1 for the correction", "known_error": "This sort of defect wasn't checked systematically, but donors' levels deeper than 0.1 eV were 0.3 eV from measured ones on average, and anion vacancies' 0.5 eV; those tests had no larger supercell and no relaxation in the hybrid."}, "notes": ["Charges from +4 to −2 were calculated, in a supercell of 96 atoms whose images lie 11.3 Å apart. There, at one mean-value k-point, away from Γ, VASP relaxed 42 defect structures with PBEsol, and then, with r²SCAN, the best at each charge that the defect held. A relaxation stops, often at its first step in the second functional, once it is predicted to gain under 4 meV more in the first or 8 meV in the second, and that gain is counted. One that runs out of steps may have up to 50 meV left. The size correction (after Kumagai and Oba) uses a static permittivity of 16 to 26 by axis.", "Each charge's spin was chosen at a k-point that splits degenerate levels, and in PBEsol unless another came close there, so a higher one may be the true one. Only its likeliest places were calculated, so a lower one may have been missed. Only the nearest neighbours are listed, so longer bonds may be left out.", "The remaining notes are on the crystal's structure and ground state.", "In a wide-gap oxide of Ti, V, Nb, Ta, Mo or W, the gap in r²SCAN is typically 0 to 15% below the measured edge of absorption, by our tests."], "caution": "Some of these results are doubtful; see the notes after them.", "values": {"host_band_gap_eV": 4.87, "stable_charges": null, "transition_levels": [{"charges": "+4/+2", "above_valence_band_eV": null, "below_conduction_band_eV": null}, {"charges": "+2/+1", "above_valence_band_eV": 1.12, "below_conduction_band_eV": 3.75}, {"charges": "+1/0", "above_valence_band_eV": 1.28, "below_conduction_band_eV": 3.59}, {"charges": "0/-2", "above_valence_band_eV": 2.88, "below_conduction_band_eV": 2.0}]}, "structure": {"cell": {"a": 4.858, "b": 5.798, "c": 5.153, "beta": 91.02}, "sites": [["In", "2e", 0, 0.1811, 0.25], ["Nb", "2f", 0.5, 0.6782, 0.25], ["O", "4g", 0.2403, 0.1188, 0.5985], ["O", "4g", 0.2851, 0.3974, 0.0615]], "relaxed_in": "r²SCAN", "starting_structure": "a measured one from the Crystallography Open Database"}, "ground_state": {"method": "r²SCAN", "program": "our DFT code", "energy_above_hull_meV_per_atom": 0, "magnetic_order": "none"}, "notes_on_the_results": {"notes": ["VASP then relaxed the perfect cell and eight of the defect's structures in HSE06, on the same lattice. The perfect cell's atoms moved by up to 0.02 Å, which gained 0.12 eV, and the defect's structures were given the same moves beforehand. The valence-band top is the perfect cell's highest level, moved by r²SCAN's step from its k-point to the true top. The gap of 4.87 eV is HSE06's by our DFT code on r²SCAN's structure, plus the 0.07 eV by which relaxing widened it at the cell's k-point.", "The study in r²SCAN has these doubts. At a charge of +4, but for the move of the valence-band top to HSE06's, holes are bound hardly more deeply than in the perfect crystal, if at all, and may lie on the host. So that charge isn't counted. Whether a charge more positive than +2 is stable isn't known, since that turns on an energy that this method can't give. The hybrid started only from its structures, so a level beside a charge of +4 isn't settled here either.", "With r²SCAN, VASP also relaxed the states that are stable or nearly so in a larger supercell, of 240 atoms whose images lie 15.5 Å apart, and corrected them likewise. That changed their energies by +0.05 eV at +4, +0.07 eV at +3, 0.00 eV at +2, −0.02 eV at +1, 0.00 eV at 0, −0.02 eV at −1 and −0.01 eV at −2. HSE06 wasn't run in that cell, and its energies at those charges are given the same changes.", "As the Fermi level rises through the gap, the defect's charge seems to go from +4 to +2, then +1, then 0, then −2. (+4/+2) isn't settled, and came out 0.92 eV above the valence-band top and 3.95 eV below the conduction-band bottom. It takes more than one electron at once, but there the charge +3 lies 0.10 eV higher, so near that a negative U isn't shown. (+2/+1) lies 1.12 eV above the valence-band top and 3.75 eV below the conduction-band bottom. (+1/0) lies 1.28 eV above the valence-band top and 3.59 eV below the conduction-band bottom. (0/−2) lies 2.88 eV above the valence-band top and 2.00 eV below the conduction-band bottom. It takes more than one electron at once (negative U), and there the charge −1 lies 0.45 eV higher.", "Counting from the valence-band top, the study from r²SCAN's energies, in HSE06's gap of 4.80 eV on r²SCAN's structure, has (+4/+2) at 0.80 eV; (+2/+1) at 0.95 eV; (+1/0) at 1.29 eV; (0/−2) at 2.69 eV. Not all of that study's levels are settled.", "At a charge of −2, it has 2 Nb at 2.10 Å, 4 O at 2.20 to 2.47 Å and 2 In at 2.24 to 2.42 Å, and one O atom has moved 0.8 Å away from it. At a charge of 0, it has 1 O at 1.45 Å. At a charge of +1, with one unpaired electron and 82% of the atoms' spin on two O, it has 1 O at 1.32 Å. At a charge of +2, it has 2 O at 1.41 to 1.44 Å. At a charge of +4, it has 2 O at 1.42 Å, and one O atom has moved 0.9 Å away from it.", "The defect's own relaxation in HSE06 gained 0.15 eV at +4, 0.22 eV at +3, 0.16 eV at +2, 0.14 eV at +1, 0.06 eV at 0, 0.06 eV at −1 and 0.03 eV at −2.", "The following capture's numbers are only for information, and aren't settled, since one of its two states isn't counted as stable. At a charge of −1 the defect can capture an electron from the conduction-band bottom, which frees 2.44 eV. The atoms then move, by 3.5 amu^½ Å in mass-weighted distance, and give 1.76 eV to phonons, so the emission peaks at 0.68 eV. Of that relaxation, 0.32 eV is the correction for the cell's size, mostly for the ions' polarisation beyond it. The motion and its forces are only those within the cell. By the forces that set off that motion, the phonons' mean energy is 73 meV, and so the Huang–Rhys factor is 24. That makes the band 0.84 eV wide at half its height in the cold, and 0.89 eV at 300 K. The two states' parabolas cross 0.07 eV up, which is the classical barrier to capture without light. Any error in HSE06's gap passes into these energies. This capture is at the level (−1/−2), 2.43 eV above the valence-band top and 2.44 eV below the conduction-band bottom. That isn't among the levels above, since the state at a charge of −1 misses being stable by 0.45 eV where it comes nearest. In that state, with one unpaired electron and 85% of the atoms' spin on two O, it has 2 O at 1.92 to 2.34 Å, 2 Nb at 2.14 Å and 1 In at 2.29 Å, and one O atom has moved 0.8 Å away from it.", "The charge +1 is stable by only 0.08 eV, which is within this method's error, so it may not be stable at all. In such a compound of Nb, HSE06's gap may be too wide as well as too narrow, and the levels' depths err with it."]}, "run_times": {"this_property": ["Our DFT code, r²SCAN single point (12 atoms, 72 k-points): 4 s on 4 vCPUs (AMD EPYC 9R45).", "Our DFT code, HSE06 single point with band energies (12 atoms, 36 k-points, bands at 12 k-points): 70 s on 16 vCPUs (AMD EPYC).", "Our DFT code, r²SCAN single point with band energies (12 atoms, 128 k-points, bands at 4 k-points): 10 s on 4 vCPUs (AMD EPYC).", "Our DFT code, r²SCAN DFPT Γ-point phonons, permittivity and Born charges with their ground state (12 atoms, 72 k-points, further k-points of its own for the field's response): 79 s on 4 vCPUs (Intel Xeon Platinum 8375C).", "pydefect, finite-size charge corrections, 61 runs: 2 to 4 s each on 4 vCPUs, summing to 2.8 min.", "Its runs, timed or not, include those on the perfect crystal, and the semilocal search for the defect's structures."]}}